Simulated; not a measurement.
{"series": "The residual resistivity of CuAl2 (θ phase) with C between the sites", "what_changes": "their number", "about": "These values are gathered from the members' own records, and the series may have further members that aren't given here. A pair of members is compared in the methods that have both. The methods disagree on it if two put it in opposite orders, each by more than any stated margin, and it's otherwise too close to tell if one is within that margin. Signs are counted likewise. A percentage is null where the mean size is within the margin. Agreement between methods doesn't show that they're right.", "quantities": [{"quantity": "the residual resistivity, in µΩ·cm", "methods_and_checks": ["The Kubo–Greenwood formula on plane-wave DFT in VASP, with our own extrapolation from an added scattering rate η to none, in three random supercells of about 200 sites, with their atoms at rest after relaxations by a learned potential and then PBEsol. That potential alone chose the place between the sites. The cells' scatter leaves a value unsure by several per cent or more, in all the methods alike, so close members' order is unsure. We didn't calculate whether a crystal would hold so much disorder. We compared about 680 of our results with about 3 defects for each 100 sites, in PBEsol, with the dilute limit by another method and program, which they needn't match exactly. In hosts with ample carriers, about 530 defects with no spin gave a median of 0.99 times that limit, with four fifths between 0.78 and 1.22 times, and all between 0.3 and 2.5. Another 70 weak scatterers, whose limit is under 5 µΩ·cm, gave 0.8 to 2.3 times, and 34 that were run with spin 0.2 to 1.9. In semimetals and other hosts with few carriers, 46 gave 0.1 to 3.3 times. That leaves out the cases that we call unresolved and ten whose guests lay in another place, and no larger amount was compared. The functionals share these errors, so their spread is no bound on them. This method narrowly passed its lab check on crystals. r²SCAN (or PBEsol, for three with moments) was off by a factor of 1.32 on average, where our limit for passing is 1.35, against the measured residual resistivities of 21 crystals with 2 to 26% of vacancies or solutes. It gave 0.6 to 1.3 times the measured value, but 3.5 times for one nitride whose perfect crystal is unstable. It put in the right order all ten pairs that differ only in amount, and whose measured values differ by over 20%. None had interstitials or exchanged atoms, and none was of NiAl, TiN, Ru, Mo, Rh or Ir."], "members": [{"member": "2.9 for each 100 of all its sites", "r²SCAN": 27.5, "PBEsol": 25.3, "LDA": 24.8}, {"member": "6.2 for each 100 of all its sites", "r²SCAN": 58.3, "PBEsol": 55.7, "LDA": 55.4}, {"member": "11.9 for each 100 of all its sites", "r²SCAN": 109.0, "PBEsol": 104.0, "LDA": 103.0}], "agreement": {"margin": 2.0, "all methods": {"on_each_member's_sign": {"agree": 3, "disagree": 0}, "on_each_pair's_order": {"agree": 3, "disagree": 0}}, "PBEsol against r²SCAN": {"on_each_member's_sign": {"agree": 3, "disagree": 0}, "on_each_pair's_order": {"agree": 3, "disagree": 0}, "mean_difference": -3.27, "mean_absolute_difference_as_percent_of_the_mean_size": 5.0, "mean_absolute_difference_in_changes_between_members_as_percent_of_their_mean_size": 3.4}, "LDA against r²SCAN": {"on_each_member's_sign": {"agree": 3, "disagree": 0}, "on_each_pair's_order": {"agree": 3, "disagree": 0}, "mean_difference": -3.87, "mean_absolute_difference_as_percent_of_the_mean_size": 6.0, "mean_absolute_difference_in_changes_between_members_as_percent_of_their_mean_size": 4.0}}}]}